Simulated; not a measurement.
{"formula": "PdO2", "space_group": "R-3m", "property": "band gap under pressure", "method": {"name": "r²SCAN+rVV10, from cells of slightly less and more volume with the shape and atoms relaxed, at 0 K", "program": "dft", "known_error": "In our tests of r²SCAN on nine mostly stiff crystals without moments, the gap's dE/d ln V was on average 1.0 eV from the measured one and its dE/dP 7 meV per GPa, though a soft crystal's error per GPa can be many times that."}, "notes": ["Its molecules, chains or layers are only weakly bound to one another, so the modulus, and any slope per GPa, is rough.", "The remaining notes are on the crystal's structure and ground state.", "In our tests on compounds of Rh, Ir, Pd, Pt or Au with oxygen or a halogen, the gap in r²SCAN+rVV10 was typically 30 to 50% narrower than HSE06's, which may itself be too wide."], "caution": "Some of these results are doubtful; see the notes after them.", "structure": {"cell": {"a": 3.036, "c": 14.631}, "sites": [["Pd", "3a", 0, 0, 0], ["O", "6c", 0, 0, 0.4002]], "relaxed_in": "r²SCAN+rVV10", "starting_structure": "a calculated one from the Alexandria database"}, "values": {"gap_slope_with_pressure_meV_per_GPa": -69.1, "gap_slope_with_log_volume_eV": 2.14, "least_direct_gap_slope_with_log_volume_eV": 2.12, "hydrostatic_bulk_modulus_GPa": 31.0}, "ground_state": {"method": "r²SCAN+rVV10", "program": "dft", "energy_above_hull_meV_per_atom": 68, "band_gap_eV": 1.35, "magnetic_order": "none"}, "notes_on_the_results": {"notes": ["With 2% less and more volume (steps of 0.02 in ln V), and the shape and atoms relaxed, the pressure changes by +0.72 and −0.52 GPa, which is a bulk modulus of 31.0 GPa. Each 1% of volume changes a by 0.05% and c by 0.89%.", "The r²SCAN+rVV10 gap changes by −46 meV when squeezed and by +40 meV when stretched, so dE/d ln V is 2.14 eV and dE/dP is −69.1 meV per GPa.", "The least direct gap changes by −44 meV when squeezed and by +40 meV when stretched, so its dE/d ln V is 2.12 eV and its dE/dP is −68.3 meV per GPa.", "In this method a strain lowers the structure's energy, so it is mechanically unstable, and these results are for it with its symmetry kept.", "The remaining notes are on the crystal's structure and ground state.", "The crystal lies 68 meV per atom above another structure of this formula, one built by analogy with a form of PtO₂, in space group Pnnm."]}, "run_times": {"this_property": ["r²SCAN+rVV10 relaxation in a fixed cell, 5 runs (3 atoms, 864 k-points): from 7 s (1 step) to 10 s (3 steps) on 4 vCPUs (Intel Xeon), summing to 41 s.", "r²SCAN+rVV10 single point with band energies, 3 runs (3 atoms, 256 k-points, bands at 73 k-points): 5 to 6 s each on 4 vCPUs (Intel Xeon), summing to 16 s.", "Together these used 3.8 vCPU-minutes."]}}